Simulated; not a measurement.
{"formula": "C18H15Cl2NO3", "space_group": "P-1", "property": "band gap", "method": {"name": "HSE06, without phonons or spin–orbit coupling, but for the values that name the coupling", "program": "dft", "known_error": ""}, "notes": ["Coordinates of k are in the reciprocal axes of the conventional cell."], "structure": {"cell": {"a": 6.816, "b": 9.621, "c": 13.564, "alpha": 91.12, "beta": 104.22, "gamma": 108.23}, "sites": [["C", "2i", 0.003, 0.1115, 0.1779], ["C", "2i", 0.0075, 0.3302, 0.4053], ["C", "2i", 0.0262, 0.1362, 0.7906], ["C", "2i", 0.0235, 0.9782, 0.1496], ["C", "2i", 0.065, 0.866, 0.7357], ["C", "2i", 0.0925, 0.1189, 0.7037], ["C", "2i", 0.0957, 0.7231, 0.7069], ["C", "2i", 0.1074, 0.9838, 0.6767], ["C", "2i", 0.1226, 0.7095, 0.5241], ["C", "2i", 0.2165, 0.4094, 0.4375], ["C", "2i", 0.3346, 0.7872, 0.553], ["C", "2i", 0.3414, 0.739, 0.7337], ["C", "2i", 0.3595, 0.5935, 0.7184], ["C", "2i", 0.386, 0.6203, 0.0737], ["C", "2i", 0.4387, 0.8024, 0.8463], ["C", "2i", 0.4492, 0.8206, 0.4743], ["C", "2i", 0.4552, 0.837, 0.6625], ["C", "2i", 0.4592, 0.751, 0.017], ["H", "2i", 0.0221, 0.6396, 0.752], ["H", "2i", 0.0453, 0.6723, 0.4436], ["H", "2i", 0.0816, 0.9652, 0.084], ["H", "2i", 0.135, 0.2093, 0.6585], ["H", "2i", 0.1535, 0.9717, 0.607], ["H", "2i", 0.213, 0.5667, 0.0457], ["H", "2i", 0.2929, 0.4418, 0.5182], ["H", "2i", 0.3138, 0.4412, 0.384], ["H", "2i", 0.3494, 0.7791, 0.3949], ["H", "2i", 0.3672, 0.1972, 0.9611], ["H", "2i", 0.3869, 0.8348, 0.0268], ["H", "2i", 0.3814, 0.1656, 0.3253], ["H", "2i", 0.4236, 0.657, 0.1548], ["H", "2i", 0.4663, 0.5402, 0.0668], ["H", "2i", 0.4709, 0.9511, 0.6835], ["O", "2i", 0.36, 0.1113, 0.5083], ["O", "2i", 0.3944, 0.6989, 0.9081], ["O", "2i", 0.469, 0.0682, 0.1275], ["N", "2i", 0.3773, 0.481, 0.7001], ["Cl", "2i", -0.0002, 0.6973, 0.1743], ["Cl", "2i", 0.0768, 0.2534, 0.1024]], "relaxed_in": "r²SCAN+rVV10", "starting_structure": "a measured one from the Crystallography Open Database"}, "values": {"band_gap_eV": 3.27, "gap_type": "indirect", "valence_top_at": "Γ", "conduction_bottom_at": "zone-boundary point k = (0.5, 0, −0.5)", "least_direct_gap_eV": 3.44, "least_direct_gap_at": "zone-boundary point k = (0.5, 0, 0)", "band_gap_with_spin_orbit_eV": 3.27}, "ground_state": {"method": "r²SCAN+rVV10", "program": "dft", "energy_above_hull_meV_per_atom": 297, "band_gap_eV": 2.5, "magnetic_order": "none"}, "notes_on_the_results": {"notes": ["Spin–orbit coupling doesn't change the gap in r²SCAN on this structure, and so is taken not to change HSE06's."]}, "run_times": {"this_property": ["HSE06 single point with band energies (78 atoms, 12 k-points, bands at 7 k-points): 42 s on 32 vCPUs (AMD EPYC).", "r²SCAN single point, 2 runs (78 atoms): 8 s (16 k-points) and 31 s (48 k-points) on 16 vCPUs.", "r²SCAN single point with band energies, 3 runs (78 atoms, 16 k-points): from 18 s (bands at 63 k-points) to 52 s (bands at 74 k-points) on 16 vCPUs (AMD EPYC), summing to 94 s.", "r²SCAN+SOC single point with band energies (78 atoms, 16 k-points, with a search for the band edges over many further k-points): 1.7 min on 16 vCPUs (Intel Xeon).", "Together these used 85 vCPU-minutes.", "Of these, the runs added for a study of the band edges with spin–orbit coupling (methods run: r²SCAN, r²SCAN+SOC) used 63 vCPU-minutes.", "A calculation may also rest on runs that weren't added for it."]}}